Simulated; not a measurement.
{"formula": "Cs4BiSbCl12", "space_group": "I4_1/amd", "property": "Mössbauer parameters", "of": {"nucleus": "121Sb"}, "method": {"name": "r²SCAN+rVV10", "program": "dft", "known_error": "In our tests its isomer shifts missed 16 measured ones by 0.5 mm/s on average, and its quadrupole couplings missed 83 measured ones of various elements, three of them Sb's, by 10% in the median."}, "notes": ["The parameters are for atoms at rest. Velocities are for the γ ray of 37.13 keV. The coupling is eQVzz, for the ground level's tabulated quadrupole moment Q of −543 mb (Stone, IAEA, INDC(NDS)-0833, 2021).", "The isomer shift is against InSb, from the density at the nucleus by a straight line that is fitted to the measured shifts of 16 sites. In our tests that line put InSb itself at +0.47 mm/s, and not at zero. How well it ranks similar crystals hasn't been tested.", "Spin–orbit coupling is left out, which can move the gradients at and beside Bi and Sb. In our tests it moved some heavy elements' by next to nothing, and Bi's in Bi₂Se₃ by over half."], "caution": "The crystal's structure or ground state is in some doubt; see the notes after the results.", "values": {"sites": {"Sb": {"isomer_shift_mm_per_s": 4.23, "quadrupole_coupling_mm_per_s": -0.22, "Vzz_1e21_V_per_m2": 0.49, "asymmetry": 0, "Vzz_axis": "along c (towards a neighbouring Cl)"}}}, "structure": {"origin_choice": 2, "cell": {"a": 10.331, "c": 20.942}, "sites": [["Cs", "16f", 0.2304, 0, 0], ["Bi", "4a", 0, 0.75, 0.125], ["Sb", "4b", 0, 0.25, 0.375], ["Cl", "8e", 0, 0.25, 0.004], ["Cl", "8e", 0, 0.25, 0.2603], ["Cl", "16h", 0, 0.0119, 0.1302], ["Cl", "16h", 0, 0.0178, 0.3759]], "relaxed_in": "r²SCAN+rVV10", "starting_structure": "a calculated one from the Materials Project"}, "ground_state": {"method": "r²SCAN+rVV10", "program": "dft", "energy_above_hull_meV_per_atom": 0, "magnetic_order": "none"}, "notes_on_the_results": {"notes": ["By Löwdin's projections, Sb's valence shell holds 1.29 s and 2.18 p electrons, of which the p orbital along the axis of Vzz holds 0.73 electrons, and the two across it 0.73 each on average. These counts move charge from anions to cations, so they compare only between sites with like neighbours, and to about 0.03 electron. In our tests an imbalance of under 0.2 electron followed the gradient poorly. In a few test crystals an s electron was worth about −19 mm/s of shift, and a p electron +1.", "The remaining notes are on the crystal's structure and ground state.", "The ground state's band edges weren't searched for again with spin–orbit coupling, so its gap with that may be too wide.", "Spin–orbit coupling narrows the gap in r²SCAN+rVV10 little, if at all. In our tests on such compounds of Pb, Bi or Po, that gap was typically 20 to 30% narrower than HSE06's, which may itself be too wide."]}, "run_times": {"this_property": ["r²SCAN+rVV10 single point with electric field gradients (36 atoms, 36 k-points): 26 s on 16 vCPUs (AMD EPYC).", "r²SCAN+rVV10 single point (36 atoms, 36 k-points): 27 s on 16 vCPUs (AMD EPYC).", "Together these used 14 vCPU-minutes."]}}